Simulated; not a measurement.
{"step": "CH3C(CH2)NCCHN* → CH2C(CH2)NCCHN* + H*", "face": "δ-Ni₂Si(100)", "about": "Part of a network of reactions for the thermal atomic layer deposition of Ni2Si on itself. The slab was cut from the crystal at rev-vdW-DF2's lattice (a = 5.016, b = 3.715, c = 7.040 Å), and is 6.9 Å thick, with its lowest 44% of atoms held and Ni outermost. In rev-vdW-DF2 it had the lowest surface energy, by only 1 to 3%, of 57 endings of 9 low-index faces that aren't polar, each in its smallest cell, at chemical potentials midway between those of the film's equilibria with its two neighbouring solids. In rev-vdW-DF2's tests of this slab with Cl, CO and an adatom, a finer k-mesh than the energies' moved an energy of adsorption by up to 0.007 eV (0.5%), a wider cell (where the site was the same) by 0.009 eV (0.7%), and more held layers by 0.07 eV (5.0%), where the percentages are of those energies' mean size. The film is taken to be this form of the crystal, though it may grow in another, or be amorphous.", "method": "Plane-wave PAW DFT in our DFT code. rev-vdW-DF2 made the structures and vibrations, from starts that learned potentials proposed, and r²SCAN+rVV10, optB88-vdW and RPBE are single points on those structures. optB88-vdW is close kin to rev-vdW-DF2, so their agreement shows little, and RPBE has no dispersion, so it binds large fragments too weakly. A star marks what is adsorbed. Each fragment is alone in its cell on a clean face, where a film that grows is crowded and rough. Energies are electronic, with no zero-point energy unless they say so. The slab is Ni48Si24, with its lowest 32 atoms held, in a cell of 1.05 nm² by 22.5 Å, with a dipole correction. Its k-mesh is 2×2 shifted for structures and 3×3 for energies, which are extrapolated from a Gaussian smearing of 0.2 eV. Each energy had a search for lower electronic states. rev-vdW-DF2's also tested for a magnet, and the other methods have spin only where it found one. Wavenumbers are with the slab held still, so by the reduced mass the stretch of a bond to one of its atoms is too low, by up to about half where that atom is much the lighter. Reactants and products are each at their lowest found, and apart, from runs that aren't among those timed here. Atoms count as bonded within 1.22 times the sum of their covalent radii plus 0.1 Å, and hollows of different stacking aren't told apart.", "search": "The learned potential PET-MAD began 18 scans and 40 guesses with the bonds half made, and refined the lowest, which it also tried at 24 other places. Another learned potential climbed from 32 copies of the lowest tops. DFT tried 3 of the lowest paths, and a lower one may exist. Moves between sites and conformers are taken to be faster than the step. One calculator jumped between all these structures, which is the likely cause of any warning on its trajectory's energy.", "known_errors": ["Against 15 barriers of small molecules on Ru, Rh, Ir and NiAl, derived from measurements (three are those of functionals that match molecular beams, one of them RPBE), the mean absolute error was 0.41 eV (46% of the mean size) in rev-vdW-DF2, 0.50 (55%) in r²SCAN+rVV10, 0.35 (39%) in optB88-vdW and 0.16 (18%) in RPBE. On average rev-vdW-DF2 put the 7 from the gas 0.56 eV (77%) too low, the 5 splittings on the surface 0.29 eV (31%) too low and the 3 recombinations 0.28 eV (22%) too high. In rev-vdW-DF2, 29 differences between them of over 0.2 eV (0.87 on average) were 58% off, and 86% had the right sign. So rev-vdW-DF2 missed our pass mark (0.2 eV and 25%, with differences under 50% off and 85% right in sign). RPBE met it. Trends between faces are barely tested. No measured case had a halogen, a precursor or a large ligand, or was on Mo or a silicide.", "A random 162 steps were searched again on PET-MAD alone, about three times as hard and from another seed. In rev-vdW-DF2 its top was over 0.1 eV lower (about 14% of a typical barrier) in 24, and that much higher in 11. Only 10 of the lower ones were converged saddles that lead to the products, and those were at most 0.5 eV lower.", "As a test of the program alone, VASP made r²SCAN+rVV10 single points on the same structures for 1099 steps of smaller fragments without spin. Its barriers differed from our DFT code's by a mean 0.004 eV (0.6% of their mean size), and by at most 0.03."], "outcome": "The top is a saddle that was converged on DFT's forces, with a negative curvature along its mode. DFT relaxations from its two sides gave the structures before and after it. Those could stop at 0.05 eV/Å, so either may be a shelf and no true minimum.", "top_above_the_reactants_eV": {"rev-vdW-DF2": 0.72, "r²SCAN+rVV10": 0.69, "optB88-vdW": 0.81, "RPBE": 0.86, "range": "0.17 eV, 22% of their mean size (0.12 eV without RPBE)"}, "reaction_energy_eV": {"rev-vdW-DF2": 0.24, "r²SCAN+rVV10": 0.22, "optB88-vdW": 0.3, "RPBE": 0.36, "range": "0.14 eV, 50% of their mean size (0.08 eV without RPBE)", "signs": "agree"}, "rates": {"about": "By transition-state theory, at kT/h over the highest in free energy of the top and the two sides, with no tunnelling, diffusion or count of equivalent paths. Where two fragments meet, a constant is per site, and is to be multiplied by both coverages. The adsorbate's atoms vibrate harmonically on a rigid slab, with imaginary modes and those under 50 cm⁻¹ raised to that, which understates the entropy of what is loosely bound.", "°C": [200, 300, 400], "forward": {"rev-vdW-DF2_zero_point_change_to_the_top_eV": -0.14, "rev-vdW-DF2_prefactor_over_the_top_at_300_°C_per_s": "1.9e+12", "log10_rate_constant_per_s": {"rev-vdW-DF2": [6.0, 7.2, 8.0], "r²SCAN+rVV10": [6.4, 7.5, 8.2], "optB88-vdW": [5.1, 6.4, 7.3], "RPBE": [4.6, 6.0, 6.9], "range": [1.8, 1.5, 1.3], "range_without_RPBE": [1.3, 1.1, 0.9]}}, "backward": {"rev-vdW-DF2_zero_point_change_to_the_top_eV": 0.0, "rev-vdW-DF2_prefactor_over_the_top_at_300_°C_per_s": "7.1e+12", "log10_rate_constant_per_s": {"rev-vdW-DF2": [7.7, 8.6, 9.3], "r²SCAN+rVV10": [7.8, 8.7, 9.4], "optB88-vdW": [7.4, 8.4, 9.1], "RPBE": [7.5, 8.5, 9.1], "range": [0.4, 0.3, 0.3], "range_without_RPBE": [0.4, 0.3, 0.3]}}}, "in_rev-vdW-DF2": {"apart": {"CH3C(CH2)NCCHN*": "C to 1 Ni (×3); N to 1 Ni and 1 Si", "CH2C(CH2)NCCHN*": "C to 1 Ni (×3); N to 1 Ni and 1 Si", "H*": "H to 2 Ni"}, "along_the_path": {"before": {"eV_against_the_top_on_the_structures_mesh": -0.35, "parting_C5–H7_Å": 1.15, "bonded": "C to 1 Ni (×2); H to 1 Ni; N to 1 Ni and 1 Si"}, "top": {"eV_against_the_top_on_the_structures_mesh": 0.0, "parting_C5–H7_Å": 1.61, "bonded": "C to 1 Ni (×3); H to 1 Ni; N to 1 Ni and 1 Si"}, "after": {"eV_against_the_top_on_the_structures_mesh": -0.24, "parting_C5–H7_Å": 2.3, "bonded": "C to 1 Ni (×3); H to 1 Ni and 1 Si; N to 1 Ni and 1 Si"}}, "at_the_top": {"bonds_to_the_slab_Å": {"C1–Ni(s)": [2.05], "C5–Ni(s)": [2.09], "H7–Ni(s)": [1.5], "C10–Ni(s)": [1.95], "N13–Si(s)": [1.8], "N13–Ni(s)": [1.91]}, "own_bonds_Å": {"C1–C4": 1.44, "C4–C5": 1.47, "C4–N9": 1.36, "N9–C10": 1.29, "C10–C11": 1.49, "C11–N13": 1.29}, "bader_charge_e": -1.26, "bader_charges_e": {"C1": -0.15, "C4": 0.46, "C5": -0.13, "N9": -1.21, "C10": 0.48, "C11": 0.64, "N13": -1.52}, "work_function_eV": {"clean": 4.95, "with_it": 4.46}, "d_band_centre_of_the_bonded_atoms_when_clean_eV": -1.41, "largest_move_of_a_slab_atom_Å": 0.38, "wavenumbers_cm-1": "851i 86 105 156 188 269 325 347 357 378 408 447 456 517 529 604 648 661 791 844 854 871 977 1011 1037 1110 1243 1252 1320 1406 1420 1454 1543 1908 2981 2987 2988 3061 3076", "structure_Å": "C1 0.00 0.00 2.02; H2 1.04 0.05 2.36; H3 -0.57 -0.84 2.44; C4 -0.68 1.26 2.05; C5 -2.14 1.36 2.15; H6 -2.50 2.33 2.52; H7 -3.20 0.78 1.09; H8 -2.57 0.53 2.73; N9 0.03 2.41 2.13; C10 0.06 3.44 1.36; C11 0.90 4.59 1.80; H12 1.24 4.61 2.85; N13 1.27 5.50 0.96; Ni(s) 0.16 -0.65 0.08; Ni(s) -2.49 1.65 0.10; Ni(s) -0.73 3.48 -0.42; Si(s) 0.73 5.20 -0.74; Ni(s) 2.36 6.84 0.14"}}, "run_times": ["a search for a fragment's poses with the learned potential PET-MAD (85 atoms): 754 s on 16 vCPUs (AMD EPYC).", "a search for a step's saddles with the learned potential PET-MAD (85 atoms): 900 s on 16 vCPUs (AMD EPYC).", "rev-vdW-DF2 search for a saddle and its ends in our DFT code, with the learned potential PET-MAD choosing the steps, 2 runs (85 atoms): 268 to 1,096 s each on 16 vCPUs (AMD EPYC, Intel Xeon).", "rev-vdW-DF2 relaxation of a slab in our DFT code (72 atoms): 23 s on 16 vCPUs (AMD EPYC).", "rev-vdW-DF2 single point on a slab in our DFT code, with a search for lower electronic states, 3 runs (72 to 85 atoms): 21 to 224 s each on 16 vCPUs (AMD EPYC).", "r²SCAN+rVV10 single point on a slab in our DFT code, with a search for lower electronic states, 2 runs (72 to 85 atoms): 89 to 202 s each on 16 vCPUs (AMD EPYC).", "optB88-vdW single point on a slab in our DFT code, with a search for lower electronic states, 2 runs (72 to 85 atoms): 32 to 68 s each on 16 vCPUs (AMD EPYC).", "RPBE single point on a slab in our DFT code, with a search for lower electronic states, 2 runs (72 to 85 atoms): 26 to 63 s each on 16 vCPUs (AMD EPYC, Intel Xeon).", "searches for saddles and their ends with a learned potential, and not DFT (85 atoms): 9 s on one shared H100.", "rev-vdW-DF2 force constants of an adsorbate by finite differences in our DFT code, 3 runs (85 atoms): 303 to 851 s each on 16 vCPUs (AMD EPYC, Intel Xeon)."]}